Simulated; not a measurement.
{"formula": "Hf2WRu5B2", "space_group": "P4/mbm", "property": "plasma frequency and Fermi velocity", "method": {"name": "r²SCAN", "program": "The DFT code and BoltzTraP2 26.3.1", "known_error": "In our tests on 28 metals, its plasma frequencies missed the measured ones by 13% in the median and were mostly too high, most of all in the magnets Fe and FeSn, at 1.7 and 2.6 times the measured."}, "notes": ["BoltzTraP2 interpolated the bands from 96 irreducible k-points. The sums over the Fermi surface are at 300 K, without spin–orbit coupling. The plasma frequency is Drude's, unscreened. All electrons are taken to have one mean free path λ, which isn't calculated. Correlations that make electrons heavier are left out."], "structure": {"cell": {"a": 9.393, "c": 3.058}, "sites": [["Hf", "4g", 0.176, 0.676, 0], ["W", "2a", 0, 0, 0], ["Ru", "2c", 0, 0.5, 0.5], ["Ru", "8j", 0.0708, 0.216, 0.5], ["B", "4g", 0.3792, 0.8792, 0]], "relaxed_in": "r²SCAN", "starting_structure": "a calculated one from the Alexandria database"}, "values": {"plasma_frequency_eV": 2.06, "rms_fermi_velocity_1e5_m_per_s": 3.54, "resistivity_times_mean_free_path_1e-16_ohm_m2": 46.4, "lowest_plasma_frequency_eV": 1.95, "highest_plasma_frequency_eV": 2.27, "resistivity_times_mean_free_path_along_best_axis_1e-16_ohm_m2": 39.5, "resistivity_times_mean_free_path_along_worst_axis_1e-16_ohm_m2": 50.7}, "ground_state": {"method": "r²SCAN", "program": "dft", "energy_above_hull_meV_per_atom": 0, "magnetic_order": "none"}, "notes_on_the_results": {"notes": ["The plasma frequency is 1.95 eV in the ab plane and 2.27 along c, with a root mean square of 2.06. On their own k-mesh, these sums have 0.18 states per eV and atom at the Fermi level.", "The resistivity times λ is 50.7 × 10⁻¹⁶ Ω m² in the ab plane and 39.5 along c, with a harmonic mean of 46.4."]}, "run_times": {"this_property": ["r²SCAN single point with band energies, 3 runs (20 atoms, 162 k-points): from 9 s (bands at 96 k-points) to 68 s (bands at 320 k-points) on 16 vCPUs, summing to 94 s.", "BoltzTraP2, band interpolation and Boltzmann transport, 2 runs (20 atoms): 2 s (10 bands, 96 irreducible k-points) and 3 s (9 bands, 45 irreducible k-points) on 4 vCPUs (AMD EPYC).", "Together these used 25 vCPU-minutes."]}}